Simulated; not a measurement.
{"formula": "CeMn2Ge2", "space_group": "I4/mmm", "property": "magnetic moments under pressure", "method": {"name": "r²SCAN, from cells of slightly less and more volume with the shape and atoms relaxed, at 0 K", "program": "dft", "known_error": "In our tests of r²SCAN on three strongly magnetic metals, the net moment's fall with pressure was within 12% of the measured one in two of them, but three times too small in YFe₂, and in 29 crystals whose d ln m/d ln V was 1 or more, another meta-GGA found no magnetic order in half, and typically differed by a factor of two in the rest."}, "notes": ["r²SCAN can give V, Cr or Mn moments that are too large, or that the real metal lacks, and may then make it far too soft. In one test, on ten metals in which a third or more of the atoms were of those elements and had at least 1 μB, three bulk moduli were 24 to 43% below the measured ones, and the rest within 18%.", "The remaining notes are on the crystal's structure and ground state.", "r²SCAN leaves the 4f electron of trivalent Ce at the Fermi level, which can make an insulator a metal. A partly filled 4f shell has several states in r²SCAN, and a calculation can end in one that is up to 0.1 eV per atom above the lowest.", "r²SCAN can give a metal moments that are too large, or that the real one lacks, and can choose the wrong order.", "r²SCAN's large moments on Mn made several metals' volumes over 5% too large in our tests."], "caution": "Some of these results are doubtful; see the notes after them.", "values": {"log_moment_slope_with_log_volume": 0.64, "hydrostatic_bulk_modulus_GPa": 73.6}, "structure": {"cell": {"a": 4.132, "c": 11.138}, "sites": [["Ce", "2a", 0, 0, 0], ["Mn", "4d", 0, 0.5, 0.25], ["Ge", "4e", 0, 0, 0.3821]], "relaxed_in": "r²SCAN", "starting_structure": "a calculated one from the Materials Project"}, "ground_state": {"method": "r²SCAN", "program": "dft", "energy_above_hull_meV_per_atom": 0, "magnetic_order": "antiferromagnetic"}, "notes_on_the_results": {"notes": ["With 2% less and more volume (steps of 0.02 in ln V), and the shape and atoms relaxed, in the same magnetic order, the pressure changes by +1.54 and −1.40 GPa, which is a bulk modulus of 73.6 GPa. Each 1% of volume changes a by 0.34% and c by 0.33%.", "The integral of the spin density's size, which is 1.86 μB per atom, changes by −1.32% when squeezed and by +1.23% when stretched, so d ln m/d ln V is 0.64.", "Its elastic constants didn't settle whether the structure is mechanically stable, and these results are for it with its symmetry kept.", "The remaining notes are on the crystal's structure and ground state.", "In its magnetic order, a distortion strains the crystal by up to 0.5% and shifts atoms by up to 0.02 Å, which is averaged out in the structure that is given."]}, "run_times": {"this_property": ["r²SCAN relaxation in a fixed cell, 6 runs (10 atoms, 432 k-points, spin-polarised): from 44 s (1 step) to 93 s (3 steps) on 16 vCPUs (AMD EPYC), summing to 7.2 min."]}}